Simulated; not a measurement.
{"formula": "Na3SmBr6", "space_group": "R-3", "property": "point defect", "of": {"defect": "interstitial Sm"}, "method": {"name": "HSE06 supercell at one k-point, with the atoms held where r²SCAN+rVV10 left them after a search in PBEsol, and corrected for its size, with the 4f electrons of Sm held in the core, as many as Sm³⁺ has", "program": "VASP 6.6.1, with our DFT code for the band gap and the permittivities, and pydefect 0.10.1 for the correction", "known_error": "This sort of defect wasn't checked systematically, but donors' levels deeper than 0.1 eV were 0.3 eV from measured ones on average, and anion vacancies' 0.5 eV; any level at which the 4f shell of Sm gains or loses an electron is missing, and so is any charge that needs one."}, "notes": ["Charges from +3 to −1 were calculated, in a supercell of 50 atoms whose images lie 10.8 Å apart. There, at one mean-value k-point, away from Γ, VASP relaxed 18 defect structures with PBEsol, and then, with r²SCAN+rVV10, the best at each charge that the defect held. A relaxation stops, often at its first step in the second functional, once it is predicted to gain under 4 meV more in the first or 8 meV in the second, and that gain is counted. One that runs out of steps may have up to 50 meV left. The size correction (after Kumagai and Oba) uses a static permittivity of 5.7 to 7.9 by axis.", "Each charge's spin was chosen at a k-point that splits degenerate levels, and in PBEsol unless another came close there, so a higher one may be the true one. Only its likeliest places were calculated, so a lower one may have been missed. Only the nearest neighbours are listed, so longer bonds may be left out.", "The remaining notes are on the crystal's structure and ground state.", "Sm is calculated as trivalent, with its 4f electrons held in the core, so their moment and levels are left out. Its PAW file is pslibrary's, regenerated with an added f projector that was set by agreement with VASP.", "Sm's empty 4f level may really lie below the conduction band, and narrow the gap.", "The gap in r²SCAN+rVV10 is usually too narrow, unless a real 4f level lies inside it."], "caution": "Some of these results are doubtful; see the notes after them.", "structure": {"cell": {"a": 7.297, "c": 20.157}, "sites": [["Na", "3a", 0, 0, 0], ["Na", "6c", 0, 0, 0.3116], ["Sm", "3b", 0, 0, 0.5], ["Br", "18f", 0.0137, 0.3646, 0.252]], "relaxed_in": "r²SCAN+rVV10", "starting_structure": "a calculated one from the Open Quantum Materials Database"}, "values": {"host_band_gap_eV": 5.59, "stable_charges": [3, 2, 1, 0, -1], "transition_levels": [{"charges": "+3/+2", "above_valence_band_eV": 3.02, "below_conduction_band_eV": 2.57}, {"charges": "+2/+1", "above_valence_band_eV": 3.81, "below_conduction_band_eV": 1.78}, {"charges": "+1/0", "above_valence_band_eV": 4.46, "below_conduction_band_eV": 1.13}, {"charges": "0/-1", "above_valence_band_eV": 5.35, "below_conduction_band_eV": 0.23}]}, "ground_state": {"method": "r²SCAN+rVV10", "program": "our DFT code", "energy_above_hull_meV_per_atom": 38, "magnetic_order_without_4f_moments": "none"}, "notes_on_the_results": {"notes": ["VASP then ran HSE06 on five of the defect's structures and on the perfect cell, with the atoms held. Those are the states that were stable in r²SCAN or might become so, and the hybrid hasn't tested any other charge. The valence-band top is the perfect cell's highest level, moved by r²SCAN's step from its k-point to the true top, and the gap of 5.6 eV is HSE06's by our DFT code. The 4f electrons of Sm are held in the core, so any band edge, level or trapping that they would bring is left out.", "As the Fermi level rises through the gap, the defect's charge goes from +3 to +2, then +1, then 0, then −1. (+3/+2) lies 3.02 eV above the valence-band top and 2.57 eV below the conduction-band bottom. (+2/+1) lies 3.81 eV above the valence-band top and 1.78 eV below the conduction-band bottom. (+1/0) lies 4.46 eV above the valence-band top and 1.13 eV below the conduction-band bottom. (0/−1) lies 5.35 eV above the valence-band top and 0.23 eV below the conduction-band bottom.", "Counting from the valence-band top, the study from r²SCAN+rVV10's energies, in the same gap, has (+3/+2) at 2.92 eV; (+2/+1) at 3.72 eV; (+1/0) at 4.36 eV; (0/−1) at 5.26 eV.", "At a charge of +3, it has 6 Br at 2.84 to 2.88 Å, and one Na atom has moved 1.0 Å away from it. At a charge of +2, with one unpaired electron and 95% of the atoms' spin on two Sm, it has 6 Br at 2.87 to 3.03 Å, and one Na atom has moved 0.8 Å away from it. At a charge of +1, with two unpaired electrons and 96% of the atoms' spin on three Sm, it has 6 Br at 2.88 to 3.06 Å and 1 Na at 3.51 Å, and one Na atom has moved 0.8 Å away from it. At a charge of 0, with three unpaired electrons and 45% of the atoms' spin on one Sm, it has 6 Br at 2.99 to 3.06 Å and 1 Na at 3.50 Å, and one Na atom has moved 0.7 Å away from it. At a charge of −1, with two unpaired electrons and 90% of the atoms' spin on three Sm, it has 6 Br at 2.97 to 3.14 Å, 1 Na at 3.50 Å and 1 Sm at 3.62 Å, and one Na atom has moved 0.7 Å away from it.", "In the study in r²SCAN, the last electron at a charge of −1 is bound hardly more deeply, if at all, than one that traps itself in the perfect crystal, which gains 0.51 eV with its self-interaction avoided. So it may belong or pass to the host, and that charge may not be stable. HSE06 often makes so wide a gap too narrow, by a few tenths of an eV or, in the widest, by over 2 eV, so levels may lie further from one edge or both than is given, and one just inside the true gap may be missed.", "The remaining notes are on the crystal's structure and ground state.", "Another structure of this formula, one built by analogy with a form of Na₃GdBr₆, in space group R3, lies 13 meV per atom below the crystal."]}, "run_times": {"this_property": ["Our DFT code, r²SCAN single point, 2 runs (10 atoms): 8 s (50 k-points) and 13 s (5×5×5 k-mesh) on 4 vCPUs (Intel Xeon).", "Our DFT code, r²SCAN single point with band energies, 4 runs (10 atoms): from 11 s (50 k-points, bands at 19 k-points) to 15 s (50 k-points, bands at 47 k-points) on 4 vCPUs (Intel Xeon), summing to 52 s.", "Our DFT code, HSE06 single point with band energies (10 atoms, 16 k-points, bands at 4 k-points): 45 s on 16 vCPUs (Intel Xeon).", "Our DFT code, r²SCAN DFPT Γ-point phonons, permittivity and Born charges with their ground state (10 atoms, 50 k-points, 72-point k-mesh for the field's response in a reduced basis, 256-point k-mesh for the sum of the electric susceptibility): 3.4 min on 16 vCPUs (Intel Xeon).", "pydefect, finite-size charge corrections, 22 runs: 2 to 3 s each on 4 vCPUs, summing to 52 s.", "Its runs, timed or not, include those on the perfect crystal, and the semilocal search for the defect's structures."]}}